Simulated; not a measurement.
{"formula": "ScNi", "space_group": "Pm-3m", "property": "phonon-limited electrical resistivity", "method": {"name": "Harmonic phonons and their coupling to the electrons by linear response in r²SCAN, without spin–orbit coupling, and then the Boltzmann equation, whose result our own script scales to the converged plasma energy", "program": "dft", "known_error": "In our tests it gave 0.35 to 1.6 times the measured resistivities of 37 compounds, and typically 0.85 times."}, "notes": ["The mesh of phonons stands for a supercell 13 Å wide. The electrons' smearing of 0.4 eV, with which the phonons were calculated, can hide a weak charge-density wave. For the sums over the Fermi surface, the phonons and their coupling were interpolated onto a much denser mesh.", "The wire is a square one along an edge of the cubic cell, whose walls scatter every electron diffusely. Wires in other directions may differ: in our two tests on cubic metals, they gave up to 7% more in NiAl, and about twice as much in ReO₃.", "In our tests on 20 superconductors, λ in r²SCAN was typically 1.5 times the value inferred from experiment."], "caution": "Some of these results are doubtful; see the notes after them.", "values": {"resistivity_300K_microohm_cm": 8.3, "resistivity_rise_300K_percent_per_K": 0.36, "resistivity_77K_microohm_cm": 1.4, "resistivity_of_8nm_wire_along_best_of_three_axes_300K_microohm_cm": 13, "current_weighted_mean_free_path_300K_nm": 9.0, "drude_lifetime_300K_fs": 14, "electronic_thermal_conductivity_by_wiedemann_franz_300K_W_per_m_K": 88, "plasma_energy_eV": 6.6, "root_mean_square_fermi_speed_1e6_m_per_s": 0.63, "states_of_both_spins_at_fermi_level_per_eV_per_atom": 0.65, "electron_phonon_coupling_lambda": 0.27, "transport_electron_phonon_coupling": 0.32, "phonon_energy_below_which_half_of_the_transport_coupling_lies_meV": 14, "phonon_energy_below_which_half_of_the_resistivity_at_77K_lies_meV": 13}, "structure": {"cell": {"a": 3.146}, "sites": [["Sc", "1a", 0, 0, 0], ["Ni", "1b", 0.5, 0.5, 0.5]], "relaxed_in": "r²SCAN", "starting_structure": "a measured one from the Crystallography Open Database"}, "ground_state": {"method": "r²SCAN", "program": "dft", "energy_above_hull_meV_per_atom": 0, "magnetic_order": "none"}, "notes_on_the_results": {"notes": ["In μΩ cm, the resistivity is 1207 times the transport coupling, λ_tr, over the square of the plasma energy in eV, times 0.97 for how fully 300 K excites the phonons, and times 0.97 for the rest: the current favours the states that scatter least, and the bands change within kT of the Fermi level. The rise with temperature and the value at 77 K are by Ziman's formula, which at 77 K lay 10 to 80% above the full Boltzmann equation in our tests.", "The mean free path isn't scaled to the converged plasma energy, and its convergence with the mesh for the Fermi surface wasn't checked. With an eighth of the points on the mesh for the Fermi surface, the resistivity comes out within 1%, and the wire's differs by under 1%. The full mesh's density of states is within 3% of the converged one. The phonons' own mesh wasn't refined. At q = (0.5, 0, 0) and q = (0.5, 0.5, 0) in the reciprocal axes of the cell that is given, where a distortion would double the primitive cell, the phonons are merely interpolated, so an instability there could be missed."]}, "run_times": {"this_property": ["r²SCAN single point (2 atoms, 7×7×7 k-mesh): 4 s on 4 vCPUs (Intel Xeon).", "r²SCAN relaxation, 2 runs (2 atoms, 4 steps): 12 s (2,916 k-points) and 18 s (6,912 k-points) on 4 vCPUs (Intel Xeon).", "r²SCAN DFPT electron–phonon coupling with its ground state, Boltzmann resistivity and Eliashberg equations (2 atoms, 1,458 k-points, 54-point q-mesh, 21,296-point fine k- and q-mesh): 8.8 min on 16 vCPUs (Intel Xeon).", "Together these used 2.4 vCPU-hours."]}}